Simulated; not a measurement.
{"formula": "InBS2", "space_group": "R-3m", "property": "lattice thermal conductivity", "of": {"temperature_K": 600}, "method": {"name": "the phonons' Boltzmann equation with three-phonon, four-phonon and isotope scattering, and wave-like tunnelling between branches, on forces from r²SCAN", "program": "The DFT code, phono3py 4.13 and FourPhonon 1.3, with our own scripts for the force constants", "known_error": "In our tests near 300 K, some in PBEsol, crystals that were too anharmonic for this method or had imaginary modes came out at 0.3 to 4 times the measured value."}, "notes": ["The crystal is taken as perfectly ordered, and any mixing of its elements on one kind of site, as in a solid solution, would usually lower the conductivity, and greatly if their masses differ widely.", "An element's sites are numbered in the order in which the structure lists them.", "Wavevectors q are in the reciprocal axes of the conventional cell.", "The remaining notes are on the crystal's structure and ground state.", "The gap in r²SCAN is typically 20 to 30% too narrow, by our tests."], "caution": "Some of these results are doubtful; see the notes after them.", "structure": {"cell": {"a": 9.951, "c": 17.533}, "sites": [["In", "18h", 0.1374, 0.8626, 0.0829], ["B", "18h", 0.1022, 0.8978, 0.2948], ["S", "18h", 0.1068, 0.8932, 0.7392], ["S", "18h", 0.1246, 0.8754, 0.4064]], "relaxed_in": "r²SCAN", "starting_structure": "a calculated one from the Alexandria database"}, "values": {"conductivity_W_per_m_K": null}, "ground_state": {"method": "r²SCAN", "program": "dft", "energy_above_hull_meV_per_atom": 160, "magnetic_order": "none"}, "notes_on_the_results": {"notes": ["The conductivity isn't settled, since at 600 K the calculated widths of its phonons are on average 17.0% of their frequencies, counting none as over 100%, and we trust this perturbation theory only up to 8%. Without four-phonon scattering, whose calculated rates are unsure once they are so high, the mean width would be 9.4%. The fitted force constants give no imaginary phonon.", "The solution itself came to 0.55 W/(m K), as a mean over directions. That and the figures below may be far off, and count as no values. In our tests, crystals that were too anharmonic mostly came out at 0.4 to 0.9 times their measured conductivities, but CuI at 4 times. The force constants were fitted to the forces in 58 randomly displaced supercells, with Born charges found by perturbation theory with r²SCAN.", "By direction, the solution came to 0.73 W/(m K) in the plane of a and b, and 0.19 along c.", "The heat capacity is 1.86 MJ/(m³ K). In displacements as large as classical thermal motion's, the cubic forces are 23% of the harmonic ones. The strongest bonds set that figure, which says little of a loosely held atom. Over all the modes, most of which carry little heat, the phonons' widths are on average 17.0% of their frequencies, and would be 9.4% without four-phonon scattering. Four-phonon collisions make 29% of the scattering of those that carry the heat.", "Half of the heat is carried by phonons below 196 cm⁻¹, and nine tenths below 334, in a spectrum that reaches 750 and whose widest gap runs from 399 to 528. Half is carried by free paths of over 0.89 nm, in modes that hold 4.2% of the heat capacity. Half is carried by phonons that are faster than 1.5 km/s, and half by those that live longer than 0.59 ps. These medians follow whichever modes still carry the heat, so more scattering can raise them. Those figures are of the mean over directions. In the worst one, half of the heat is carried by modes that hold 0.12% of the heat capacity, and the carriers' velocities have a median component that way of 1.1 km/s, and their lifetimes a median of 2.1 ps. In the best, those are 2.7%, 1.3 km/s and 0.53 ps.", "By frequency, in steps of 50 cm⁻¹ from zero, the shares of the heat are 33, 4, 5, 9, 15, 14, 12 and 3%, with 4% above 400. By branch, counted from the lowest at each wavevector, the first 6 carry 15, 12, 3, 1, 1 and 0%, and the other 66 together 69%.", "These are the 8 modes with the largest shares of the heat on this mesh of 225 wavevectors, each with its number of equivalent wavevectors, its frequency, speed and lifetime, and their joint share: branch 2 at q = (1/5, 0, 0), ×6, 17 cm⁻¹, 1.9 km/s, 4.5 ps, 4.0%; branch 1 at q = (1/5, 0, 0), ×6, 8 cm⁻¹, 1.4 km/s, 7.4 ps, 3.5%; branch 1 at q = (1/5, 0, 1/3), ×6, 19 cm⁻¹, 1.9 km/s, 2.5 ps, 1.9%; branch 2 at q = (0, 1/5, 1/3), ×6, 17 cm⁻¹, 1.9 km/s, 2.4 ps, 1.8%; branch 1 at q = (0, 1/5, 1/3), ×6, 17 cm⁻¹, 1.8 km/s, 2.6 ps, 1.6%; branch 2 at q = (1/5, 0, 1/3), ×6, 20 cm⁻¹, 1.8 km/s, 2.5 ps, 1.6%; branch 1 at q = (1/5, 1/5, 1/3), ×12, 21 cm⁻¹, 1.4 km/s, 1.9 ps, 1.3%; branch 3 at q = (1/5, 0, 0), ×6, 27 cm⁻¹, 2.1 km/s, 1.1 ps, 1.2%. The modes nearest Γ also stand for the longer waves that the mesh misses, so their shares, and those of the lowest frequencies, depend on the mesh. The four-phonon rates are sampled at random, so the lifetime and share of a mode that is scattered mostly that way can be far off.", "It would be 17% higher without four-phonon scattering, 1% higher with one isotope of each element, and the same by relaxation times. Tunnelling between modes gives 69% of it, or 0.38 W/(m K), which is left out of the shares of the heat above. Our own correction for the longest sound waves, which phono3py's mesh samples poorly, gives 2% of the conductivity. In grains of 100 nm, whose walls scatter every phonon, it is 0.55 W/(m K), or 100% as much. That includes 0.38 W/(m K) of tunnelling, which was calculated again with the walls' scattering added to the modes' widths. Of the heat in those grains, tunnelling aside, half is carried below 196 cm⁻¹ and nine tenths below 334, and the lowest three branches carry 28%. With tunnelling, the conductivity within such a grain is 0.72 W/(m K) along a, 0.72 along b and 0.19 along c. Tunnelling isn't calculated again for the mean values without four-phonon scattering and with one isotope of each element, but is held at 0.38 W/(m K).", "By the fitted force constants, the lowest optical mode at Γ is 28 cm⁻¹, moving the atoms mostly along c, with 100% of its kinetic energy on In; and the lowest mode of the waves that double the cell, at q = (0, 0, 3/2), is 17 cm⁻¹, moving the atoms mostly perpendicular to c, with 67% of its kinetic energy on In and 28% on S (14% on S1 and 14% on S2). Under 40 cm⁻¹ the fit can be off by tens of cm⁻¹, and can hide a weak instability. A mode can be low because its atoms are heavy, so these shares needn't show which atom is held most loosely.", "At 600 K its phonons are strongly damped. Heat then also shifts their frequencies, which is left out, and can change the value by a third or more.", "A separate calculation of its harmonic spectrum, by frozen waves, found no imaginary mode at its own wavevectors."]}, "run_times": {"this_property": ["Drawing of randomly displaced supercells: 2 s on 4 vCPUs (AMD EPYC).", "r²SCAN single point, 62 runs: from 7 s (72 atoms, 4 k-points) to 52 s (120 atoms, 12 k-points) on 16 vCPUs, summing to 17 min.", "r²SCAN DFPT permittivity and Born charges with their ground state (24 atoms, 50 k-points, further k-points of its own for the field's response): 38 s on 16 vCPUs (AMD EPYC).", "phono3py and FourPhonon, phonon Boltzmann transport with three-phonon scattering and randomly sampled four-phonon processes, after a fit of force constants to given forces (24 atoms, 225 three-phonon q-points): 2.9 min on 16 vCPUs (AMD EPYC).", "Together these used 5.5 vCPU-hours."]}}